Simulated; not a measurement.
{"subject": "β-Ga₂O₃ with Sb on 1.67% of the Ga sites (6.3×10²⁰ cm⁻³)", "series": ["Dopants on 1.67% of the Ga sites of β-Ga₂O₃ (6.3×10²⁰ cm⁻³)", "Sb on Ga in β-Ga₂O₃"], "host": {"name": "β-Ga₂O₃", "space_group": "C2/m", "conventional_vectors_ang": {"a": [12.256, 0.0, 0.005], "b": [0.0, 3.04, 0.0], "c": [-1.389, 0.0, 5.641]}, "about": "Its lattice was relaxed beforehand in our DFT code, with r²SCAN.", "conduction_edge_at": "Γ", "valence_edge_at": "a point 0.70 Å⁻¹ from Γ"}, "cell": {"about": "One neutral dopant in a periodic cell with the undoped lattice, so the dopants form an ordered array, all of them substitutional, with no pairs, clusters or compensating defects. It doesn't show whether so much can be dissolved, or how much of it would be active in a real sample. In particular, one neutral dopant can't form a negative DX centre by taking another's electron.", "formula": "Ga59O90Sb", "nearest_dopants_apart_ang": 12.1, "vectors_ang": [[7.517, 7.599, -5.638], [7.517, -7.599, -5.638], [-10.868, 0.0, -5.646]]}, "structure": {"method": "r²SCAN in VASP 6.6.1 (our patched build), on a k-mesh of 3×3×3, through Γ, with our own optimiser. PBEsol first relaxed 12 starts with no symmetry in a cell of 60 atoms: the dopant on each of the 2 distinct sites, and on the best one or two, with its neighbours moved out or in, with a bond broken in either of two ways, and shaken. r²SCAN then relaxed the lowest few there, each with the symmetry that it nearly had, and the best once more with no symmetry and a bond stretched. That search was repeated in a cell of 30 atoms, where free electrons cost more, and its best form, if new, was tried too. The lowest, and up to five others that might be lower at this concentration, were then relaxed in this cell. A form with less symmetry is taken only if it's lower by about 0.03 eV. In r²SCAN, a dopant whose valence differs from the replaced atom's began with a moment, and unless one is given lost it, or was lower without it. A hybrid's own relaxation, which wasn't run, might trap a carrier that this leaves free.", "known_error": "The search can miss a lower form for a dopant with two or more spare electrons. ", "site": "Ga 4i, beside 6 O", "point_group": "m", "keeps_the_site's_symmetry": true, "dopant's_move_ang": 0.13, "bonds_ang": ["O 2.170", "O 2.173", "O 2.173", "O 2.221", "O 2.297", "O 2.297"], "the_replaced_atom's_bonds_ang": ["O 1.938", "O 1.945", "O 1.945", "O 2.012", "O 2.073", "O 2.073"], "atoms_near_the_dopant_ang": ["Sb 0.000 0.000 0.000", "O 2.154 0.000 0.263", "O -0.500 1.774 1.151", "O -0.500 -1.774 1.151", "O -2.040 0.000 -0.878", "O 0.117 -1.662 -1.582", "O 0.117 1.662 -1.582", "Ga -0.014 3.128 -0.139", "Ga -0.014 -3.128 -0.139", "O 1.077 0.000 3.005", "Ga -1.775 -1.548 -2.250", "Ga -1.775 1.548 -2.250", "Ga 0.102 1.571 2.874", "Ga 0.102 -1.571 2.874", "Ga -3.322 0.000 0.488", "Ga 3.020 -1.574 0.532", "Ga 3.020 1.574 0.532", "O 2.452 0.000 -2.517", "O -2.762 0.000 2.243", "Ga 1.486 -1.536 -2.844", "Ga 1.486 1.537 -2.844", "O 1.909 3.029 0.232", "O 1.909 -3.029 0.232", "O -1.373 0.000 -3.371", "O -1.931 3.071 -0.833", "O -1.931 -3.071 -0.833"], "other_forms": [{"energy_over_it_eV": 0.29, "site": "Ga 4i, beside 4 O", "point_group": "1", "keeps_the_site's_symmetry": false, "dopant's_move_ang": 0.32, "bonds_ang": ["O 2.003", "O 2.024", "O 2.043", "O 2.123"]}], "notes": ["Another site or form lies close, and the other methods might prefer it."]}, "lattice_strain": {"method": "r²SCAN in VASP 6.6.1 (our patched build): the doped cell's stress, less the undoped cell's and corrected for the plane waves' cutoff and the forces left on its atoms, over the host's stiffness. This is the strain that would free the cell, to first order, averaged over the dopant's orientations. It includes the free carriers' own effect. The bands below are at the undoped lattice, and the gap's further change is the undoped host's under this strain, in r²SCAN.", "known_error": "Against measured lattices, for 17 dopants in Si, Ge, diamond, GaAs, GaSb and two oxides, the median error in the strain over the dopants' density was 0.25 Å³, or 9%, with every sign right, which passed our check. In those oxides, Nb's in SrTiO₃ was 1% too large, and Sn's in In₂O₃ 37% too small. It has no layered host.", "mean_linear_strain_percent": 0.307, "by_axis_percent": {"along a": 0.345, "along b": 0.376, "normal to a and b": 0.201}, "linear_strain_over_the_dopants'_density_ang3": 4.84, "gap's_further_change_eV": -0.073}, "bands": {"method": "Each method is a self-consistent run in VASP 6.6.1 (our patched build) on the structure above, with a Gaussian smearing of 0.08 eV and no spin–orbit coupling. Our own script unfolds its orbitals by projecting them on the host's Bloch states. A doped cell's band edge is where most of the weight of the host's edge state has gone, so the dopant's own states may lie in the gap beyond it. Where the dopant splits degenerate states, an edge or valley is the mean of those that fold onto one k-point of the cell. Changes are from the same cell with no dopant, and an edge's own shift is against the mean potential at the cores of the host's atoms beyond the dopant's neighbours. A share on an atom is that of the weight within all the atoms' spheres. Carriers count as free where over half of their orbital (or 35%, if that gives a whole number of them) lies on the host's few states nearest the edge, or nearly all on its nearest dozen, and the edge itself holds some. Two filled orbitals that share one such state evenly count as one. The plane waves reach 430 eV, with the PAW files Ga_d_GW, O_GW and Sb_GW. Levels are from the doped cell's valence edge, and their ranges are over the k-points that were run. The dopant's own are the states with over a quarter of their weight on it, within the energies that were looked at. For these levels, an edge that isn't well defined is taken as the undoped cell's, aligned by the potential at the cores, or, in a cell with no free carriers or partly filled band, as its lowest empty level, if that is higher.", "known_error": "Which of a dopant's carriers are bound, and its own levels, weren't checked against measurements, and one dopant in a cell can't be a mixture of charge states. Mo on 6.25% of In₂O₃'s In sites has no free electrons here in HSE06, though measured Mo-doped films have 2 to 5×10²⁰ cm⁻³. In our tests on F in ZnO and Al in Si, a cutoff of 620 eV with finer grids moved the meta-GGAs' change of gap, Fermi level and mass by at most 1%. For Al in 54 atoms of Si, a finer k-mesh moved HSE06's by 3%, 1% and under 1%. The array's shape matters. For 147 dopants in two shapes of cell, scaled to one concentration, r²SCAN's change of gap differed by a median of 0.012 eV (28% of it), and for one in ten by over 0.04 eV, or more than its own size. ", "r²SCAN, a meta-GGA": {"k_mesh": "3×3×3, through Γ", "spin": "It was run without spin.", "outcome": "It gives no free carriers.", "undoped_gap_eV": 2.964, "conduction_edge": {"note": "It isn't well defined, since the dopant spreads its weight over levels that lie well apart.", "split_between": [{"shift_eV": -0.874, "weight_percent": 32}, {"shift_eV": 0.302, "weight_percent": 67}]}, "valence_edge": {"shift_eV": -0.013, "weight_kept_percent": 98, "on_the_dopant_percent": 0.1}, "gap_between_the_cell's_filled_and_empty_bands_at_the_k_points_run_eV": 1.017, "conduction_band_at_the_level_that_one_electron_for_each_dopant_would_reach": {"slope_over_the_undoped_band's": 0.94, "with_only_the_seven_nearest_put_down_to_the_array": 0.93, "with_the_array's_own_slowing": 0.86, "weight_kept_percent": 87, "on_the_dopant_percent": 2.1, "mostly_in_its_shell": "s", "on_the_replaced_atom_when_undoped_percent": 0.9}, "impurity_bands_in_the_gap": [{"mean_eV": 2.23, "range_eV": [2.1, 2.26], "filled_percent": 100, "on_the_dopant_percent": 34, "on_its_neighbours_percent": 51, "can_hold_electrons": 2}], "dopant's_own_levels": [{"shell": "s", "lies": "in the gap", "mean_eV": 2.23, "range_eV": [2.1, 2.26], "filled_percent": 100, "on_the_dopant_percent": 34}], "energies_looked_at_eV": [-1.2, 6.8]}, "TASK, a meta-GGA made for band gaps": {"k_mesh": "3×3×3, through Γ", "spin": "It was run without spin.", "outcome": "It gives no free carriers.", "undoped_gap_eV": 4.06, "conduction_edge": {"note": "It isn't well defined, since the dopant spreads its weight over levels that lie well apart.", "split_between": [{"shift_eV": -1.535, "weight_percent": 17}, {"shift_eV": 0.207, "weight_percent": 82}]}, "valence_edge": {"shift_eV": -0.01, "weight_kept_percent": 98, "on_the_dopant_percent": 0.1}, "gap_between_the_cell's_filled_and_empty_bands_at_the_k_points_run_eV": 1.664, "conduction_band_at_the_level_that_one_electron_for_each_dopant_would_reach": {"slope_over_the_undoped_band's": 0.96, "with_only_the_seven_nearest_put_down_to_the_array": 0.95, "with_the_array's_own_slowing": 0.9, "weight_kept_percent": 90, "on_the_dopant_percent": 1.4, "mostly_in_its_shell": "s", "on_the_replaced_atom_when_undoped_percent": 0.9}, "impurity_bands_in_the_gap": [{"mean_eV": 2.6, "range_eV": [2.53, 2.61], "filled_percent": 100, "on_the_dopant_percent": 36, "on_its_neighbours_percent": 53, "can_hold_electrons": 2}], "dopant's_own_levels": [{"shell": "s", "lies": "in the gap", "mean_eV": 2.6, "range_eV": [2.53, 2.61], "filled_percent": 100, "on_the_dopant_percent": 36}], "energies_looked_at_eV": [-1.2, 7.8]}, "LAK, a meta-GGA made for gaps and bonding": {"k_mesh": "3×3×3, through Γ", "spin": "It was run without spin.", "outcome": "It gives no free carriers.", "undoped_gap_eV": 3.245, "conduction_edge": {"note": "It isn't well defined, since the dopant spreads its weight over levels that lie well apart.", "split_between": [{"shift_eV": -0.972, "weight_percent": 29}, {"shift_eV": 0.286, "weight_percent": 70}]}, "valence_edge": {"shift_eV": -0.013, "weight_kept_percent": 98, "on_the_dopant_percent": 0.1}, "gap_between_the_cell's_filled_and_empty_bands_at_the_k_points_run_eV": 1.119, "conduction_band_at_the_level_that_one_electron_for_each_dopant_would_reach": {"slope_over_the_undoped_band's": 0.94, "with_only_the_seven_nearest_put_down_to_the_array": 0.93, "with_the_array's_own_slowing": 0.87, "weight_kept_percent": 87, "on_the_dopant_percent": 2.1, "mostly_in_its_shell": "s", "on_the_replaced_atom_when_undoped_percent": 0.9}, "impurity_bands_in_the_gap": [{"mean_eV": 2.4, "range_eV": [2.29, 2.42], "filled_percent": 100, "on_the_dopant_percent": 35, "on_its_neighbours_percent": 50, "can_hold_electrons": 2}], "dopant's_own_levels": [{"shell": "s", "lies": "in the gap", "mean_eV": 2.4, "range_eV": [2.29, 2.42], "filled_percent": 100, "on_the_dopant_percent": 35}], "energies_looked_at_eV": [-1.2, 7.0]}, "no_result": {"HSE06": "It wasn't run in this cell."}, "agreement": "The methods agree on the number of free carriers."}, "run_times": ["PBEsol relaxation of a doped cell in VASP, 24 runs (30 to 60 atoms): 71 to 1,013 s each on 8 vCPUs (AMD EPYC, Intel Xeon).", "r²SCAN relaxation of a doped cell in VASP, 16 runs (30 to 150 atoms): 789 to 17,000 s each on 32 vCPUs (AMD EPYC, Intel Xeon).", "r²SCAN relaxation of a doped cell in VASP, 2 runs (30 atoms): 1,161 to 1,915 s each on 16 vCPUs (AMD EPYC, Intel Xeon).", "r²SCAN bands of the doped cell in VASP (150 atoms): 3,075 s on 32 vCPUs (AMD EPYC).", "r²SCAN bands of the undoped cell in VASP (150 atoms): 3,555 s on 32 vCPUs (AMD EPYC).", "TASK bands of the doped cell in VASP (150 atoms): 4,453 s on 32 vCPUs (AMD EPYC).", "TASK bands of the undoped cell in VASP (150 atoms): 3,076 s on 32 vCPUs (Intel Xeon).", "LAK bands of the doped cell in VASP (150 atoms): 3,431 s on 32 vCPUs (Intel Xeon).", "LAK bands of the undoped cell in VASP (150 atoms): 3,774 s on 32 vCPUs (AMD EPYC).", "r²SCAN stress of the doped cell in VASP (150 atoms): 2,610 s on 32 vCPUs (Intel Xeon).", "r²SCAN stress of the undoped cell in VASP (150 atoms): 4,655 s on 32 vCPUs (AMD EPYC)."]}